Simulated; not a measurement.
{"material": "P2₁/m Ir₄Si₅(100) on C2/m NbTe₂(20-1)", "family": "joints between two conductors", "design": {"substrate": "NbTe2", "film": "Ir4Si5", "fit": 1}, "method": "One abrupt interface between two stoichiometric slabs in vacuum, at 0 K, with the film strained to the substrate. Indices are on the axes of each space group's standard setting. Each crystal was relaxed beforehand in r²SCAN+rVV10 in VASP. The learned potential PET-MAD ranked its faces and endings, and with D3 chose the arrangement, and but for magnetic metals and some other magnets set the film's thinning and inner displacements and each slab's far face, which DFT holds as they are. r²SCAN+rVV10 in our DFT code (PAW, 480 eV, dipole correction) relaxed up to 6 Å on each side of the interface, and the same atoms of each slab alone, for up to three pairs of endings. The values are those of the pair with the highest work of separation less the cost of its two cuts, which is the potential's less what the bare slabs gain in DFT.", "check_against_measurements": {"summary": "The works were compared with published values for 30 pairs. The 6 pairs of solid elements, whose values rest on estimated surface energies, were 0.27 J/m² off (root mean square), but the 24 of a metal on a carbide, nitride or boride, mostly measured as liquid drops and then raised by 28% (the median by which the solid metals' calculated surface energies exceed their liquids' measured surface tensions), were 1.3 J/m² too high on average, and their differences hardly beat predicting none (1.15 against 1.26 J/m²). The work functions of 41 faces, nearly all of elements, were 0.31 eV off, and 0.11 eV too low on average. Works between other compounds, and the distance, are unchecked. About a fifth of the library was added after this comparison: most of its magnets, ordered alloys and semimetals, every crystal of over 24 atoms, and those with Pr, Nd or a noble gas.", "properties": {"work of separation": {"bar": "missed, with an error in a change of 1.18 J/m², against a bar of 0.45 and 1.44 for predicting no change", "least_change_taken_as_resolved": "1.45 J/m²"}, "contact potential": {"bar": "missed, with an error in a change of 0.41 eV, against a bar of 0.30 and 0.82 for predicting no change", "least_change_taken_as_resolved": "0.45 eV"}}}, "warnings": ["Nothing tests how far the two crystals would react in time, or whether this interface could be grown. Other faces, endings or oxygen contents can give very different values."], "caution": "Some of these results are doubtful; see the notes after them.", "substrate": {"formula": "NbTe2", "space_group": "C2/m", "lattice_lengths_A": [14.805, 3.678, 9.427], "face": "(20-1)", "cells_in_the_ending": 1, "outer_planes_before_relaxing": "Te₂, Te at 0.6 Å, Nb₃ at 2.0 Å", "on_the_relaxed_bare_face": "each element's outermost atom lies at a depth of 0.0 Å for Te and 1.9 Å for Nb", "bare_work_function_eV": 5.05}, "film": {"formula": "Ir4Si5", "space_group": "P2_1/m", "lattice_lengths_A": [5.893, 3.611, 12.346], "face": "(100)", "cells_in_the_ending": 1, "outer_planes_before_relaxing": "Si, IrSi at 0.8 Å, Ir at 1.4 Å, Ir₂ at 1.9 Å", "on_the_relaxed_bare_face": "each element's outermost atom lies at a depth of 0.0 Å for Si and 0.4 Å for Ir", "note": "The lattice lengths are the unstrained crystal's, and the bare levels the strained film's.", "bare_work_function_eV": 4.66}, "fit": "3 cells of Ir₄Si₅(100) on 4 of NbTe₂(20-1), with [010] along [132], in 143.2 Å² and 180 atoms; the film is strained by +4.3% and +2.6% in the plane and −3.1% along its normal", "values": {"work_of_separation_J_per_m2": 1.13, "shortest_distance_across_A": 2.59, "contact_potential_eV": -0.39}, "standard_errors": {}, "definitions": {"work_of_separation_J_per_m2": "The energy to part the interface into two relaxed slabs, with the film still strained.", "shortest_distance_across_A": "The shortest distance between an atom of the substrate and one of the film.", "contact_potential_eV": "The film's work function less the substrate's, on the bare faces that join."}, "search": ["the learned potential PET-MAD, with D3's dispersion, relaxed 32 placings, and has a work of separation of 1.24 J/m² for this one", "NbTe₂ ends, before relaxing and in one cell of its face, in Te₂, Te at 0.6 Å, Nb₃ at 2.0 Å", "Ir₄Si₅ ends, before relaxing and in one cell of its face, in Si, IrSi at 0.8 Å, Ir at 1.4 Å, Ir₂ at 1.9 Å"], "other_endings": [], "bonding": "shortest distance across 2.59 Å (Si–Te, the film's atom first); contacts within 1.17 times their covalent radii and 0.7 Å of both atoms' shortest: Si–Te 4.2 per nm² at 2.59–2.65 Å, Ir–Te 4.2 per nm² at 2.59–2.98 Å", "structure": {"cell_A": [[5.517, 9.736, 0.0], [-9.196, 9.736, 0.0], [0.0, 0.0, 38.4]], "symbols": "Te Te Te Nb Nb Nb Te Te Te Te Te Te Nb Nb Nb Te Te Te Te Te Te Nb Nb Nb Te Te Te Te Te Te Nb Nb Nb Te Te Te Te Te Te Nb Nb Nb Te Te Te Te Te Te Nb Nb Nb Te Te Te Te Te Te Nb Nb Nb Te Te Te Te Te Te Nb Nb Nb Te Te Te Si Ir Si Ir Ir Ir Si Si Si Si Si Si Ir Ir Ir Si Ir Si Si Ir Si Ir Ir Ir Si Si Si Si Si Si Ir Ir Ir Si Ir Si Si Ir Si Ir Ir Ir Si Si Si Si Si Si Ir Ir Ir Si Ir Si Si Ir Si Ir Ir Ir Si Si Si Si Si Si Ir Ir Ir Si Ir Si Si Ir Si Ir Ir Ir Si Si Si Si Si Si Ir Ir Ir Si Ir Si Si Ir Si Ir Ir Ir Si Si Si Si Si Si Ir Ir Ir Si Ir Si", "substrate_atoms": 72, "positions_from_the_learned_potential_A": [[-7.36, 8.59, 7.54], [-3.68, 15.23, 7.58], [-1.84, 11.88, 8.07], [-3.68, 19.0, 9.46], [-1.85, 16.24, 9.51], [-3.68, 13.46, 9.58], [-3.68, 10.85, 10.93], [-3.68, 17.2, 11.42], [-1.84, 14.14, 11.48], [-2.05, 11.98, 14.7], [-7.41, 8.72, 14.54], [-3.7, 15.18, 14.65], [-4.13, 13.16, 16.5], [-5.92, 9.98, 16.51], [-2.18, 16.57, 16.51], [-1.83, 14.08, 17.84], [-3.65, 10.81, 17.91], [-3.61, 17.33, 18.83], [-3.68, 8.59, 7.54], [-0.0, 15.23, 7.58], [1.84, 11.88, 8.07], [-5.52, 9.27, 9.46], [-3.68, 6.5, 9.51], [-0.0, 13.46, 9.58], [-0.0, 10.85, 10.93], [-5.52, 7.47, 11.42], [-3.68, 4.41, 11.48], [1.82, 11.85, 14.1], [-3.84, 8.77, 14.75], [-0.13, 15.23, 14.84], [0.18, 12.77, 16.19], [-1.61, 9.66, 16.21], [-3.39, 6.44, 16.24], [-3.79, 4.4, 18.05], [-0.09, 10.89, 18.11], [-5.45, 7.6, 17.92], [3.68, 8.59, 7.54], [1.83, 5.5, 7.58], [-5.52, 11.88, 8.07], [1.84, 9.27, 9.46], [3.67, 6.5, 9.51], [1.84, 3.72, 9.58], [-7.36, 10.85, 10.93], [1.84, 7.47, 11.42], [-5.52, 14.14, 11.48], [-5.62, 11.92, 14.54], [3.78, 8.6, 15.07], [1.96, 5.38, 15.1], [-7.04, 12.74, 16.77], [-8.82, 9.56, 16.79], [-5.1, 16.05, 16.82], [-5.51, 14.06, 18.79], [-7.34, 10.84, 18.83], [1.81, 7.68, 17.75], [-0.0, 8.59, 7.54], [-1.84, 5.5, 7.58], [-0.0, 2.14, 8.07], [-1.84, 9.27, 9.46], [-0.01, 6.5, 9.51], [-1.84, 3.72, 9.58], [3.67, 10.85, 10.93], [-1.84, 7.47, 11.42], [-0.0, 4.41, 11.48], [0.06, 2.1, 15.03], [-0.01, 8.73, 14.12], [-1.79, 5.41, 14.3], [-2.29, 3.37, 16.07], [1.47, 9.97, 16.09], [-0.28, 6.86, 16.09], [-0.12, 4.44, 17.65], [3.6, 10.88, 17.74], [-1.87, 7.68, 18.1], [-4.23, 13.31, 30.86], [-1.99, 14.16, 30.46], [0.49, 10.59, 30.2], [-4.46, 15.66, 29.65], [2.83, 11.35, 29.43], [0.36, 12.81, 29.53], [-2.06, 12.06, 29.23], [-2.78, 14.66, 28.38], [2.97, 6.95, 28.38], [-5.4, 14.04, 28.17], [2.35, 9.48, 28.16], [1.56, 12.1, 27.5], [-0.89, 11.38, 27.24], [-3.4, 12.86, 27.09], [2.12, 5.27, 26.66], [-0.96, 13.57, 26.16], [1.4, 10.05, 26.09], [-5.12, 13.85, 25.66], [3.7, 10.85, 25.42], [-2.83, 14.68, 24.85], [-0.48, 11.14, 24.86], [-5.38, 16.2, 24.34], [1.98, 11.87, 23.98], [-0.54, 13.32, 23.82], [-3.06, 12.66, 23.42], [-3.77, 15.26, 22.76], [3.95, 10.72, 22.91], [-6.26, 14.55, 22.64], [1.33, 10.08, 22.71], [0.62, 12.65, 21.82], [-1.84, 11.93, 21.5], [-4.32, 13.43, 21.43], [2.99, 9.11, 21.43], [-1.86, 14.07, 20.5], [0.55, 10.53, 20.59], [2.84, 11.37, 20.17], [-2.39, 16.55, 30.86], [-5.67, 7.67, 30.46], [-3.19, 4.1, 30.2], [-8.14, 9.17, 29.65], [-0.85, 4.86, 29.43], [-3.31, 6.32, 29.53], [-0.22, 15.31, 29.23], [-6.46, 8.16, 28.38], [4.81, 10.2, 28.38], [-3.56, 17.28, 28.17], [-1.33, 2.99, 28.16], [-2.11, 5.61, 27.5], [-4.57, 4.89, 27.24], [-1.56, 16.11, 27.09], [3.96, 8.52, 26.66], [-4.63, 7.08, 26.16], [-2.28, 3.56, 26.09], [-3.28, 17.1, 25.66], [0.02, 4.36, 25.43], [-6.51, 8.18, 24.85], [-4.16, 4.65, 24.86], [-9.05, 9.71, 24.34], [-1.71, 5.36, 23.98], [-4.22, 6.83, 23.81], [-1.22, 15.9, 23.43], [-7.45, 8.77, 22.76], [0.26, 4.21, 22.91], [-4.42, 17.79, 22.65], [-2.36, 3.6, 22.68], [-3.09, 6.16, 21.8], [-0.01, 15.14, 21.5], [-2.47, 16.68, 21.43], [-0.68, 2.62, 21.41], [-5.51, 7.57, 20.56], [-3.13, 4.04, 20.56], [-0.84, 4.87, 20.13], [-6.06, 10.06, 30.86], [-3.83, 10.92, 30.46], [-1.35, 7.35, 30.2], [-6.3, 12.41, 29.65], [0.99, 8.1, 29.43], [-1.47, 9.57, 29.53], [-3.9, 8.82, 29.23], [-4.62, 11.41, 28.38], [1.13, 3.71, 28.38], [-7.24, 10.79, 28.17], [0.51, 6.24, 28.16], [-0.27, 8.86, 27.5], [-2.73, 8.14, 27.24], [-5.24, 9.62, 27.09], [0.28, 2.03, 26.66], [-2.79, 10.32, 26.16], [-0.44, 6.8, 26.09], [-6.96, 10.61, 25.66], [1.87, 7.6, 25.42], [-4.67, 11.43, 24.85], [-2.32, 7.9, 24.85], [-7.22, 12.95, 24.34], [0.14, 8.61, 23.98], [-2.38, 10.08, 23.82], [-4.9, 9.42, 23.43], [-5.61, 12.01, 22.77], [2.11, 7.46, 22.9], [-8.1, 11.3, 22.64], [-0.52, 6.83, 22.71], [-1.23, 9.41, 21.82], [-3.67, 8.68, 21.52], [-6.15, 10.19, 21.44], [1.15, 5.85, 21.42], [-3.69, 10.83, 20.55], [-1.28, 7.29, 20.58], [1.01, 8.12, 20.19]], "relaxed_positions_A": [[-7.36, 8.59, 7.54], [-3.68, 15.23, 7.58], [-1.84, 11.88, 8.07], [-3.68, 19.0, 9.46], [-1.85, 16.24, 9.51], [-3.68, 13.46, 9.58], [-3.68, 10.85, 10.93], [-3.68, 17.2, 11.42], [-1.84, 14.14, 11.48], [-2.05, 11.99, 14.73], [-7.44, 8.7, 14.49], [-3.75, 15.17, 14.56], [-4.11, 13.17, 16.45], [-5.92, 9.95, 16.47], [-2.21, 16.5, 16.46], [-1.81, 14.04, 17.85], [-3.65, 10.8, 17.89], [-3.62, 17.3, 18.77], [-3.68, 8.59, 7.54], [-0.0, 15.23, 7.58], [1.84, 11.88, 8.07], [-5.52, 9.27, 9.46], [-3.68, 6.5, 9.51], [-0.0, 13.46, 9.58], [-0.0, 10.85, 10.93], [-5.52, 7.47, 11.42], [-3.68, 4.41, 11.48], [1.83, 11.84, 14.11], [-3.87, 8.77, 14.73], [-0.19, 15.24, 14.78], [0.24, 12.8, 16.2], [-1.6, 9.62, 16.23], [-3.45, 6.41, 16.24], [-3.77, 4.39, 18.08], [-0.09, 10.89, 18.11], [-5.48, 7.57, 17.92], [3.68, 8.59, 7.54], [1.83, 5.5, 7.58], [-5.52, 11.88, 8.07], [1.84, 9.27, 9.46], [3.67, 6.5, 9.51], [1.84, 3.72, 9.58], [-7.36, 10.85, 10.93], [1.84, 7.47, 11.42], [-5.52, 14.14, 11.48], [-5.63, 11.9, 14.49], [3.72, 8.61, 15.0], [1.88, 5.38, 15.02], [-7.02, 12.74, 16.72], [-8.83, 9.53, 16.72], [-5.15, 16.02, 16.75], [-5.48, 14.04, 18.75], [-7.32, 10.8, 18.77], [1.78, 7.65, 17.75], [-0.0, 8.59, 7.54], [-1.84, 5.5, 7.58], [-0.0, 2.14, 8.07], [-1.84, 9.27, 9.46], [-0.01, 6.5, 9.51], [-1.84, 3.72, 9.58], [3.67, 10.85, 10.93], [-1.84, 7.47, 11.42], [-0.0, 4.41, 11.48], [0.03, 2.11, 14.98], [-0.03, 8.7, 14.13], [-1.85, 5.42, 14.25], [-2.26, 3.4, 16.07], [1.46, 9.95, 16.09], [-0.34, 6.78, 16.09], [-0.1, 4.4, 17.71], [3.6, 10.87, 17.74], [-1.91, 7.66, 18.11], [-4.23, 13.3, 30.88], [-1.99, 14.16, 30.48], [0.48, 10.59, 30.22], [-4.46, 15.66, 29.67], [2.82, 11.34, 29.45], [0.36, 12.81, 29.55], [-2.07, 12.06, 29.25], [-2.79, 14.65, 28.4], [2.96, 6.95, 28.4], [-5.4, 14.03, 28.19], [2.34, 9.48, 28.18], [1.56, 12.1, 27.52], [-0.9, 11.38, 27.26], [-3.41, 12.86, 27.11], [2.11, 5.27, 26.68], [-0.96, 13.57, 26.18], [1.39, 10.05, 26.11], [-5.12, 13.85, 25.68], [3.69, 10.85, 25.43], [-2.83, 14.66, 24.85], [-0.48, 11.14, 24.88], [-5.38, 16.19, 24.38], [1.99, 11.84, 23.96], [-0.53, 13.31, 23.83], [-3.05, 12.64, 23.43], [-3.78, 15.25, 22.78], [3.96, 10.69, 22.91], [-6.26, 14.54, 22.68], [1.35, 10.05, 22.7], [0.61, 12.64, 21.85], [-1.88, 11.93, 21.48], [-4.36, 13.45, 21.45], [3.02, 9.07, 21.42], [-1.86, 14.06, 20.5], [0.52, 10.55, 20.61], [2.82, 11.37, 20.16], [-2.39, 16.55, 30.88], [-5.67, 7.67, 30.48], [-3.2, 4.1, 30.22], [-8.14, 9.16, 29.67], [-0.85, 4.85, 29.45], [-3.32, 6.32, 29.55], [-0.23, 15.31, 29.25], [-6.47, 8.16, 28.4], [4.8, 10.19, 28.4], [-3.57, 17.28, 28.19], [-1.34, 2.99, 28.18], [-2.12, 5.61, 27.52], [-4.57, 4.89, 27.26], [-1.57, 16.1, 27.11], [3.95, 8.51, 26.68], [-4.64, 7.07, 26.18], [-2.29, 3.56, 26.11], [-3.28, 17.1, 25.68], [0.02, 4.36, 25.43], [-6.51, 8.17, 24.85], [-4.16, 4.65, 24.88], [-9.06, 9.7, 24.38], [-1.69, 5.34, 23.96], [-4.21, 6.82, 23.83], [-1.21, 15.88, 23.43], [-7.46, 8.76, 22.78], [0.28, 4.2, 22.92], [-4.43, 17.78, 22.68], [-2.33, 3.57, 22.69], [-3.07, 6.15, 21.85], [-0.05, 15.16, 21.48], [-2.52, 16.7, 21.45], [-0.66, 2.58, 21.42], [-5.54, 7.57, 20.55], [-3.16, 4.05, 20.59], [-0.86, 4.88, 20.14], [-6.07, 10.06, 30.88], [-3.83, 10.91, 30.48], [-1.36, 7.34, 30.22], [-6.3, 12.41, 29.67], [0.98, 8.1, 29.45], [-1.48, 9.56, 29.55], [-3.91, 8.81, 29.25], [-4.63, 11.41, 28.4], [1.12, 3.7, 28.4], [-7.24, 10.79, 28.19], [0.5, 6.23, 28.18], [-0.28, 8.86, 27.52], [-2.74, 8.13, 27.26], [-5.24, 9.61, 27.11], [0.27, 2.02, 26.68], [-2.8, 10.32, 26.18], [-0.45, 6.8, 26.11], [-6.96, 10.6, 25.68], [1.86, 7.6, 25.43], [-4.67, 11.42, 24.85], [-2.32, 7.89, 24.87], [-7.22, 12.94, 24.38], [0.15, 8.59, 23.96], [-2.37, 10.07, 23.83], [-4.89, 9.4, 23.43], [-5.62, 12.01, 22.78], [2.12, 7.44, 22.91], [-8.1, 11.29, 22.69], [-0.49, 6.81, 22.7], [-1.23, 9.4, 21.85], [-3.72, 8.69, 21.49], [-6.2, 10.2, 21.46], [1.18, 5.82, 21.42], [-3.7, 10.82, 20.53], [-1.31, 7.3, 20.6], [0.98, 8.13, 20.17]], "largest_force_eV_per_A": 0.07}, "notes_on_the_results": {"warnings": ["In the joined cell, through much of the slab of NbTe₂, some distances between neighbours have changed by about 0.6 Å beyond any strain, so it may no longer have the structure that is named."]}, "run_times": ["structure search with the learned potential PET-MAD and D3 (180 atoms): 421 s on 16 vCPUs (AMD EPYC).", "r²SCAN+rVV10 relaxation of a slab in our DFT code, 3 runs (72 to 180 atoms): 136 to 779 s each on 16 vCPUs (AMD EPYC).", "r²SCAN+rVV10 single point of a slab in our DFT code (180 atoms): 458 s on 60 vCPUs (AMD EPYC).", "r²SCAN+rVV10 single point of a slab in our DFT code, 2 runs (72 to 108 atoms): 165 to 187 s each on 16 vCPUs (AMD EPYC, Intel Xeon)."]}